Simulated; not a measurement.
{"formula": "Sr2Ca7", "space_group": "P-62m", "property": "relaxed structure and formation energy", "method": {"name": "r²SCAN", "program": "dft", "known_error": "On alloys and other crystals with few anions or none in our tests, it missed measured formation enthalpies by 0.05 eV per atom and volumes by 1.5% on average. Its competing phases and elements may have used any of our builds. Put on one zero, their energies agreed within 0.13 meV per atom in nine of ten, but about one magnetic run in fifty ended in another state."}, "notes": ["A learned potential took the relaxation's first steps, and DFT finished it. No distortion of lower symmetry was looked for, except any that an order of spins or orbitals brings, so the crystal may be unstable against one.", "The hull is built from a list of measured and predicted phases of these elements, in the same method. Most of those were relaxed by a learned potential and then loosely by DFT, which in a few left the potential's cell as it was.", "The states at the Fermi level are averaged over about 0.1 eV.", "A label such as Ca1 counts that element's sites, in the structure's order.", "The formation energy is relative to fcc Sr (ferromagnetic in r²SCAN, unlike the real metal; the moments lower that metal by about 8 meV per Sr atom) and fcc Ca."], "caution": "Some of these results are doubtful; see the notes after them.", "structure": {"cell": {"a": 11.079, "c": 3.891}, "sites": [["Sr", "2c", "1/3", "2/3", 0], ["Ca", "1b", 0, 0, 0.5], ["Ca", "3f", 0.3073, 0, 0], ["Ca", "3g", 0.6529, 0, 0.5]], "relaxed_in": "r²SCAN", "before_relaxation": {"source": "a calculated one from the Alexandria database", "space_group": "P-62m", "cell": {"a": 10.955, "c": 3.881}, "sites": [["Sr", "2c", "1/3", "2/3", 0], ["Ca", "1b", 0, 0, 0.5], ["Ca", "3f", 0.3048, 0, 0], ["Ca", "3g", 0.6506, 0, 0.5]]}}, "values": {"formation_energy_eV_per_atom": 0.043, "energy_above_hull_meV_per_atom": 47, "cohesive_energy_eV_per_atom": 1.98, "band_gap_eV": 0.0, "states_at_fermi_level_per_eV_per_atom": 1.18, "unenhanced_sommerfeld_coefficient_mJ_per_K2_per_mol_of_atoms": 2.78, "density_g_per_cm3": 1.83, "volume_Å3_per_atom": 45.96, "magnetic_order": "ferromagnetic", "kind_of_order_is_decided_in_this_method": true, "net_moment_μB_per_formula_unit": 0.81, "dimensions_of_bonding": 3, "is_polar": false, "nearest_neighbours_Å": {"Ca–Ca": 3.85, "Sr–Ca": 3.85}, "neighbours": {"Sr": "9 Ca (3 at 3.85 and 6 at 4.11 Å) and 2 Sr at 3.89 Å", "Ca1": "11 Ca (3 at 3.85, 2 at 3.89 and 6 at 3.92 Å)", "Ca2": "2 Sr at 3.85 Å and 10 Ca at 3.89 to 4.30 Å [anticuboctahedron]", "Ca3": "9 Ca at 3.85 to 4.30 Å and 4 Sr at 4.11 Å"}, "lowest_mixture_of_other_formulas": [{"formula": "Ca", "share_of_atoms": 0.667}, {"formula": "Sr2Ca", "space_group": "P-3m1", "share_of_atoms": 0.333, "formation_energy_eV_per_atom": -0.01, "structure_is_from": "our own calculations"}], "energy_above_that_mixture_meV_per_atom": 47}, "notes_on_the_results": {"notes": ["Another structure of this formula, one from Alexandria in space group P-31m, lies 24 meV per atom below the crystal. That structure has a formation energy of 0.019 eV per atom and 45.8 Å³ per atom, and is listed with 9 atoms in its primitive cell. On its own mesh of k-points, that structure's gap is zero in r²SCAN.", "DFT often gives a metal weak moments that the real one lacks, so this one's may not be real."]}, "run_times": {"relaxation_and_ground_state": ["The learned potential PET-MAD, first guess at the structure, which DFT may not use (9 atoms): 11 s on 4 vCPUs (AMD EPYC).", "r²SCAN single point, 9 runs (9 atoms): from 31 s (144 k-points, light settings) to 3.2 min (160 k-points, spin-polarised, light settings) on 4 vCPUs (Intel Xeon), summing to 16 min.", "r²SCAN single point, 2 runs (18 atoms, 80 k-points, spin-polarised, light settings): 21 s to 1.9 min each on 16 vCPUs.", "r²SCAN relaxation, 4 runs (9 atoms): from 20 s (325 k-points, 4 steps) to 2.4 min (325 k-points, spin-polarised, 4 steps) on 16 vCPUs, summing to 5.5 min.", "r²SCAN single point with band energies, 2 runs (9 atoms, 325 k-points, bands at 75 k-points, spin-polarised): 99 s to 1.9 min each on 16 vCPUs (Intel Xeon).", "Together these used 4.1 vCPU-hours."]}}